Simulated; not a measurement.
{"formula": "Ca2BiF", "space_group": "P2_1/c", "property": "point defect", "of": {"defect": "Bi on F's site"}, "method": {"name": "HSE06 supercell at one k-point, with the atoms held where r²SCAN+rVV10 left them after a search in PBEsol, and corrected for its size", "program": "VASP 6.6.1, with our DFT code for the band gap and the permittivities, our DFT code for the step to the valence-band top, and pydefect 0.10.1 for the correction", "known_error": "This sort of defect wasn't checked systematically, but donors' levels deeper than 0.1 eV were 0.3 eV from measured ones on average, and anion vacancies' 0.5 eV. Any check of this hybrid's levels against measurement, here or in the notes, used r²SCAN's step from the supercell's highest filled level to the valence-band top. None was repeated with the hybrid's own step, which is used here. That step is calculated in our DFT code, and is taken to be the same in VASP."}, "notes": ["Charges from +2 to −2 were calculated, in a supercell of 48 atoms whose images lie 9.7 Å apart. There, at one mean-value k-point, away from Γ, VASP relaxed 19 defect structures with PBEsol, and then, with r²SCAN+rVV10, the best at each charge that the defect held. A relaxation stops, often at its first step in the second functional, once it is predicted to gain under 4 meV more in the first or 8 meV in the second, and that gain is counted. One that runs out of steps may have up to 50 meV left. The size correction (after Kumagai and Oba) uses a static permittivity of 13 to 29 by axis.", "The remaining notes are on the crystal's structure and ground state.", "Without spin–orbit coupling, the gap in r²SCAN+rVV10 of a compound of Pb, Bi or Po can be far wider than the real one, as it is in PbTe and Bi₂Te₃.", "With spin–orbit coupling a gap in r²SCAN+rVV10 is usually too narrow, so it needn't be nearer the real one than the gap without."], "caution": "Some of these results are doubtful; see the notes after them.", "values": {"host_band_gap_eV": 1.56, "stable_charges": [2, 1, 0, -1], "transition_levels": [{"charges": "+2/+1", "above_valence_band_eV": 0.12, "below_conduction_band_eV": 1.44}, {"charges": "+1/0", "above_valence_band_eV": 0.25, "below_conduction_band_eV": 1.31}, {"charges": "0/-1", "above_valence_band_eV": 1.32, "below_conduction_band_eV": 0.24}]}, "structure": {"cell": {"a": 9.001, "b": 6.67, "c": 7.064, "beta": 101.91}, "sites": [["Ca", "4e", 0.0428, 0.2398, 0.3807], ["Ca", "4e", 0.3574, 0.5064, 0.2185], ["Bi", "4e", 0.2821, 0.5113, 0.688], ["F", "4e", 0.0993, 0.0449, 0.6561]], "relaxed_in": "r²SCAN+rVV10", "starting_structure": "a calculated one from the Alexandria database"}, "ground_state": {"method": "r²SCAN+rVV10", "program": "our DFT code", "energy_above_hull_meV_per_atom": 18, "magnetic_order": "none"}, "notes_on_the_results": {"notes": ["VASP then ran HSE06 on five of the defect's structures and on the perfect cell, with the atoms held. Those are the states that were stable in r²SCAN or might become so, and the hybrid hasn't tested any other charge. The valence-band top is the perfect cell's highest level, moved by HSE06's own step from its k-point to the true top, and the gap of 1.6 eV is HSE06's by our DFT code. These values leave out spin–orbit coupling, which narrows the ground state's gap by 0.42 eV. The step from the perfect cell's highest filled level to the valence-band top is 0.43 eV, by two HSE06 runs in our DFT code on r²SCAN+rVV10's structures: the perfect supercell at its one k-point, and the crystal's own cell on a k-mesh. Having only one k-point shifts that level, usually downwards through the exact exchange, and counting the step from it cancels that error.", "As the Fermi level rises through the gap, the defect's charge goes from +2 to +1, then 0, then −1. (+2/+1) lies 0.12 eV above the valence-band top and 1.44 eV below the conduction-band bottom. (+1/0) lies 0.25 eV above the valence-band top and 1.31 eV below the conduction-band bottom. (0/−1) lies 1.32 eV above the valence-band top and 0.24 eV below the conduction-band bottom.", "Counting from the valence-band top, the study from r²SCAN+rVV10's energies, in the same gap, has (+2/+1) at 0.19 eV; (+1/0) at 0.25 eV; (0/−1) at 1.21 eV. That study's figures are by VASP.", "At a charge of −1, with one unpaired electron and 65% of the atoms' spin on four Ca, it has 6 Ca at 3.03 to 3.49 Å, 2 Bi at 3.09 to 3.54 Å and 1 F at 3.65 Å, where F had 4 Ca at 2.27 to 2.31 Å and 1 F at 2.61 Å (of which 1 Ca is now 5.27 Å away and 1 F is now 5.16 Å away), and lies 3.1 Å off the site, and one Bi atom has moved 2.3 Å away from the defect's site, and two Bi have formed a bond of 3.15 Å. At a charge of 0, it has 6 Ca at 3.01 to 3.58 Å, 2 Bi at 3.09 to 3.48 Å and 1 F at 3.65 Å, where F had 4 Ca at 2.27 to 2.31 Å and 1 F at 2.61 Å (of which 1 Ca is now 5.12 Å away and 1 F is now 4.76 Å away), and lies 2.9 Å off the site, and one Bi atom has moved 2.1 Å away from the defect's site, and two Bi have formed a bond of 3.20 Å. At a charge of +1, with one unpaired electron and 83% of the atoms' spin on three Bi, it has 6 Ca at 3.07 to 3.49 Å, 2 Bi at 3.13 to 3.60 Å and 1 F at 3.71 Å, where F had 4 Ca at 2.27 to 2.31 Å, 1 F at 2.61 Å and 1 Bi at 3.80 Å (of which 1 Ca is now 5.15 Å away and 1 F is now 4.76 Å away), and lies 2.9 Å off the site, and one Bi atom has moved 2.3 Å away from the defect's site, and two Bi have formed a bond of 3.16 Å. At a charge of +2, it has 2 Bi at 2.95 to 3.03 Å and 4 Ca at 2.97 to 3.56 Å, where F had 4 Ca at 2.27 to 2.31 Å and 1 F at 2.61 Å (of which 1 Ca is now 4.39 Å away and 1 F is now 4.17 Å away), and lies 2.1 Å off the site, and one Ca atom has moved 1.3 Å away from the defect's site.", "At a charge of +2 and 0 at least one starting structure didn't settle, or rearranged the whole cell, and is left out. That near the valence-band top, and at so high a charge, (+2/+1) may not lie in the gap at all, given the error of the correction for the cell's size.", "At a charge of −1, 0, +1 and +2 it has moved so far that it is really an interstitial beside a vacancy. Only the nearest neighbours are listed, so longer bonds may be left out.", "The charge +1 is stable by only 0.07 eV, which is within this method's error, so it may not be stable at all."]}, "run_times": {"this_property": ["Our DFT code, r²SCAN single point (16 atoms, 24 k-points): 14 s on 4 vCPUs (AMD EPYC).", "Our DFT code, r²SCAN single point (16 atoms, 90 k-points): 11 s on 16 vCPUs (AMD EPYC).", "Our DFT code, r²SCAN single point with band energies (16 atoms, 24 k-points, bands at 74 k-points): 17 s on 16 vCPUs (AMD EPYC).", "Our DFT code, r²SCAN single point with band energies, 3 runs (16 atoms): from 17 s (24 k-points, bands at 10 k-points) to 24 s (24 k-points, bands at 22 k-points) on 4 vCPUs (AMD EPYC), summing to 62 s.", "Our DFT code, HSE06 single point with band energies (16 atoms, 40 k-points, bands at 2 k-points): 2.1 min on 32 vCPUs (AMD EPYC).", "Our DFT code, r²SCAN DFPT Γ-point phonons, permittivity and Born charges with their ground state (16 atoms, 36 k-points, 100-point k-mesh for the density and further k-points of its own for the field's response): 2.0 min on 16 vCPUs (AMD EPYC).", "pydefect, finite-size charge corrections, 22 runs: 2 to 3 s each on 4 vCPUs (AMD EPYC), summing to 53 s.", "Our DFT code, HSE06 single point of the perfect supercell for the step to the valence-band top (48 atoms, 1 k-point): 32 s on 16 vCPUs (Intel Xeon).", "Our DFT code, HSE06 single point with band edges for the step to the valence-band top (16 atoms, 48 k-points): 61 s on 16 vCPUs (Intel Xeon).", "Its runs, timed or not, include those on the perfect crystal, and the semilocal search for the defect's structures."]}}